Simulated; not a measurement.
{"material": "amorphous Al₀.₅B₀.₅O₀.₆N₀.₆ on Si", "family": "amorphous insulators on silicon, germanium and other cubic channels", "design": {"channel": "Si", "host": "B", "guest": "Al", "share": 0.5, "nitrogen": 0.5}, "what": "one periodic stack of amorphous Al₀.₅B₀.₅O₀.₆N₀.₆ and Si(001), with two interfaces", "formula": "Al36B36N50O49Si88", "method": "A stack is periodic, with two abrupt interfaces on Si(001), and has no native oxide, interlayer, hydrogen or fixed charge. The insulator has just enough extra anions to take the electrons of the faces' cut bonds. The insulator was melted and quenched between the faces by the learned potential PET-MAD, with every mass set to 25 u, under restraints that keep the channel whole, its back bonds free of anions, the anions apart and the film unpolarised. Then r²SCAN relaxed it for up to about eight steps at one k-point, with the channel's inner planes held, and lined up the two sides by the potentials at their atoms. The insulator's edges are medians over 6 cells of the glass alone, which PET-MAD quenched and r²SCAN relaxed. They are from PBE0 with 1/ε∞ of exact exchange, in one snapshot of PET-MAD's zero-point and 300 K vibrations. The channel's edges are HSE06's at r²SCAN's lattice, with the valence edge raised as spin–orbit coupling raises r²SCAN's. The code is our DFT code, but for the channel's lattice and spin–orbit shift and the glass's ε∞, which are VASP's.", "check_against_measurements": {"summary": "This method failed its check, against internal photoemission from one group on 12 channels and photoemission from seven groups on silicon. Between channels, a change in the insulator's conduction edge over the channel's valence edge was 0.68 eV off (root mean square), where 0.5 was allowed and predicting no change gives 0.70. A change of insulator was 0.69 eV off for electrons, against 0.64, and 0.87 for holes, against 0.92. Without silica, both were about twice as far off as predicting no change. Against internal photoemission, the conduction edges of insulators other than silica lay 0.5 eV too low on silicon, on average, and 0.5 eV too high on germanium. Barriers for holes were 0.7 eV too high on average, and Al₂O₃'s and HfO₂'s on silicon 0.9 to 2.3 eV too high. Nine of the alloy channels weren't compared, SiGe among them. The channel's gap, which the barrier for electrons subtracts, is unchecked, as are the density, the permittivity and the bonds.", "properties": {}}, "caveats": ["The potential feels no long-range field, and it sets where the ions near the interface end up, and so the interface's dipole. Melting eight pairs again in r²SCAN moved their mean barriers by up to 0.7 eV, and the standard errors leave that out.", "A stack has a gap if r²SCAN gives it over 0.3 eV at its one k-point. The others are averaged in, and the mean is unsound if they are the majority.", "By our own rule, a cell is partly crystallised if its cations' strongest Bragg peak is over half a perfect crystal's. Glassy ones have 0.15 to 0.4 of it, and some lie between.", "The hybrid's gaps of these glasses can miss those of real films by about 2 eV either way. Silica's is 9.9 eV against a measured 8.9 (Afanas'ev and Stesmans, 2000)."], "against_photoemission": "This very pair wasn't compared. In the check's Al₂O₃ on Si, the insulator's conduction edge over the channel's valence edge is 1.37 eV below the median of 4 series of measurements (whose values span 0.6 eV), and the barrier for holes is 1.87 eV above the median of 6 series of measurements (whose values span 1.0 eV). In the check's AlN on Si, the insulator's conduction edge over the channel's valence edge is 1.70 eV below one group's measured value, and the barrier for holes is 0.53 eV below what follows from that group's gap of the insulator. In the check's Al₂Hf₂O₇ on Si, the insulator's conduction edge over the channel's valence edge is 0.76 eV below one group's measured value, and the barrier for holes is 1.77 eV above one group's measured value. In the check's AlLaO₃ on Si, the insulator's conduction edge over the channel's valence edge is within 0.1 eV of one group's measured value, and the barrier for holes is 0.36 eV above what follows from that group's gap of the insulator. Nitrogen moves the valence edge, and this design may miss by another amount.", "this_stack": {"electron_barrier_ev": 2.55, "hole_barrier_ev": 2.138, "r2scan_gap_at_one_k_point_ev": 0.574}, "mean_of_all_stacks": {"electron_barrier_ev": 1.905, "hole_barrier_ev": 2.786, "percent_with_a_gap": 80.0}, "partly_crystallised": false, "strongest_bragg_peak_of_the_cations": 0.127, "mean_atom_of_the_channel_faces": {"bonds_to_insulator_anions": 1.938, "bonds_to_insulator_cations": 0.125, "bonds_along_the_face": 0.0, "share_with_under_four_bonds": 0.062}, "largest_force_left_ev_angstrom": 0.028, "quench_ps": 14.1, "structure_from_learned_potential": {"lattice_angstrom": [[10.88, 0.0, 0.0], [0.0, 10.88, 0.0], [0.0, 0.0, 32.628]], "sites_fractional": [["Si", 0.9849, 0.9668, 0.4181], ["Si", 0.2582, 0.2576, 0.4087], ["Si", 0.9696, 0.4735, 0.4163], ["Si", 0.2601, 0.7735, 0.4158], ["Si", 0.4916, 0.9732, 0.4194], ["Si", 0.7636, 0.2719, 0.404], ["Si", 0.4505, 0.4836, 0.4247], ["Si", 0.7777, 0.7467, 0.4232], ["Si", 0.1198, 0.3778, 0.3738], ["Si", 0.3855, 0.1192, 0.3751], ["Si", 0.1276, 0.88, 0.3725], ["Si", 0.3631, 0.6204, 0.3767], ["Si", 0.6058, 0.3883, 0.3781], ["Si", 0.8741, 0.1119, 0.3764], ["Si", 0.6336, 0.8615, 0.3797], ["Si", 0.8745, 0.6213, 0.3742], ["Si", 0.9978, 0.2454, 0.3341], ["Si", 0.254, 0.0038, 0.3326], ["Si", 0.0007, 0.7484, 0.3334], ["Si", 0.2452, 0.5004, 0.3326], ["Si", 0.5021, 0.2506, 0.3339], ["Si", 0.7451, 0.9919, 0.3348], ["Si", 0.5003, 0.7446, 0.3362], ["Si", 0.7453, 0.4998, 0.334], ["Si", 0.125, 0.125, 0.2918], ["Si", 0.375, 0.375, 0.2918], ["Si", 0.125, 0.625, 0.2918], ["Si", 0.375, 0.875, 0.2918], ["Si", 0.625, 0.125, 0.2918], ["Si", 0.875, 0.375, 0.2918], ["Si", 0.625, 0.625, 0.2918], ["Si", 0.875, 0.875, 0.2918], ["Si", 0.0, 0.0, 0.2501], ["Si", 0.25, 0.25, 0.2501], ["Si", 0.0, 0.5, 0.2501], ["Si", 0.25, 0.75, 0.2501], ["Si", 0.5, 0.0, 0.2501], ["Si", 0.75, 0.25, 0.2501], ["Si", 0.5, 0.5, 0.2501], ["Si", 0.75, 0.75, 0.2501], ["Si", 0.125, 0.375, 0.2084], ["Si", 0.375, 0.125, 0.2084], ["Si", 0.125, 0.875, 0.2084], ["Si", 0.375, 0.625, 0.2084], ["Si", 0.625, 0.375, 0.2084], ["Si", 0.875, 0.125, 0.2084], ["Si", 0.625, 0.875, 0.2084], ["Si", 0.875, 0.625, 0.2084], ["Si", 0.0, 0.25, 0.1667], ["Si", 0.25, 0.0, 0.1667], ["Si", 0.0, 0.75, 0.1667], ["Si", 0.25, 0.5, 0.1667], ["Si", 0.5, 0.25, 0.1667], ["Si", 0.75, 0.0, 0.1667], ["Si", 0.5, 0.75, 0.1667], ["Si", 0.75, 0.5, 0.1667], ["Si", 0.125, 0.125, 0.125], ["Si", 0.375, 0.375, 0.125], ["Si", 0.125, 0.625, 0.125], ["Si", 0.375, 0.875, 0.125], ["Si", 0.625, 0.125, 0.125], ["Si", 0.875, 0.375, 0.125], ["Si", 0.625, 0.625, 0.125], ["Si", 0.875, 0.875, 0.125], ["Si", 0.9938, 0.0119, 0.0827], ["Si", 0.2489, 0.2518, 0.0824], ["Si", 0.9972, 0.5075, 0.084], ["Si", 0.248, 0.7511, 0.0839], ["Si", 0.5005, 0.0072, 0.0822], ["Si", 0.741, 0.2536, 0.0807], ["Si", 0.5025, 0.4998, 0.0807], ["Si", 0.7516, 0.7504, 0.0833], ["Si", 0.1212, 0.3846, 0.0437], ["Si", 0.381, 0.1393, 0.0384], ["Si", 0.1254, 0.8855, 0.045], ["Si", 0.3761, 0.6317, 0.0412], ["Si", 0.6266, 0.3812, 0.0335], ["Si", 0.8679, 0.1363, 0.0379], ["Si", 0.6315, 0.8802, 0.0429], ["Si", 0.8833, 0.6365, 0.04], ["Si", 0.9791, 0.2899, 0.0], ["Si", 0.2788, 0.9775, 0.0059], ["Si", 0.99, 0.7918, 0.9993], ["Si", 0.2507, 0.503, 0.0012], ["Si", 0.46, 0.2965, 0.9895], ["Si", 0.7656, 0.9826, 0.9975], ["Si", 0.4938, 0.7708, 0.002], ["Si", 0.7816, 0.4988, 0.9959], ["Al", 0.0027, 0.7573, 0.5674], ["B", 0.0238, 0.057, 0.7066], ["Al", 0.322, 0.3482, 0.777], ["N", 0.6793, 0.9101, 0.7554], ["O", 0.2471, 0.1356, 0.9021], ["N", 0.7817, 0.5179, 0.5269], ["N", 0.3473, 0.2695, 0.5954], ["Al", 0.4202, 0.828, 0.9202], ["Al", 0.8855, 0.6067, 0.4916], ["N", 0.865, 0.771, 0.6025], ["B", 0.0087, 0.8949, 0.7578], ["O", 0.4632, 0.3199, 0.5283], ["O", 0.2786, 0.7478, 0.9291], ["Al", 0.2072, 0.3597, 0.611], ["B", 0.3275, 0.5571, 0.8459], ["N", 0.2939, 0.4082, 0.6592], ["B", 0.5789, 0.9843, 0.7659], ["N", 0.0828, 0.0756, 0.6129], ["N", 0.8684, 0.9579, 0.9003], ["O", 0.5286, 0.0755, 0.7415], ["N", 0.8107, 0.3739, 0.8655], ["B", 0.7019, 0.8085, 0.7829], ["O", 0.2917, 0.1675, 0.5099], ["B", 0.8987, 0.7722, 0.6453], ["N", 0.0629, 0.774, 0.9526], ["N", 0.9768, 0.3011, 0.8096], ["Al", 0.2076, 0.5071, 0.6935], ["O", 0.8784, 0.0225, 0.5795], ["O", 0.1649, 0.5726, 0.961], ["Al", 0.3934, 0.2696, 0.6495], ["O", 0.8088, 0.4605, 0.7606], ["O", 0.732, 0.6971, 0.7699], ["O", 0.9835, 0.1577, 0.8889], ["O", 0.7936, 0.7964, 0.6737], ["N", 0.0598, 0.2983, 0.6311], ["B", 0.1564, 0.765, 0.6578], ["O", 0.5567, 0.2912, 0.6565], ["N", 0.1827, 0.2505, 0.7707], ["B", 0.439, 0.8802, 0.4734], ["N", 0.3731, 0.8671, 0.4355], ["N", 0.0041, 0.7431, 0.5044], ["Al", 0.7984, 0.547, 0.8717], ["O", 0.8704, 0.8767, 0.9844], ["Al", 0.3721, 0.2925, 0.4867], ["N", 0.9484, 0.9693, 0.7267], ["N", 0.7444, 0.6662, 0.4657], ["B", 0.209, 0.4349, 0.8882], ["Al", 0.562, 0.9349, 0.5282], ["B", 0.187, 0.588, 0.5578], ["N", 0.6779, 0.267, 0.8043], ["B", 0.4331, 0.1139, 0.7761], ["O", 0.9171, 0.5807, 0.823], ["O", 0.1705, 0.7312, 0.4536], ["B", 0.2114, 0.1333, 0.7492], ["B", 0.954, 0.0529, 0.5], ["N", 0.0423, 0.5136, 0.6905], ["Al", 0.2807, 0.8475, 0.7661], ["Al", 0.6686, 0.2701, 0.8608], ["O", 0.3248, 0.4996, 0.8046], ["B", 0.5821, 0.2763, 0.776], ["N", 0.7096, 0.8821, 0.5551], ["O", 0.6508, 0.5495, 0.8418], ["B", 0.6415, 0.6692, 0.9393], ["N", 0.4506, 0.2465, 0.7832], ["O", 0.011, 0.9964, 0.8428], ["N", 0.3339, 0.6877, 0.7561], ["B", 0.0759, 0.2748, 0.7889], ["Al", 0.7838, 0.9425, 0.7099], ["N", 0.9061, 0.415, 0.9745], ["B", 0.0022, 0.0076, 0.5854], ["O", 0.4174, 0.0057, 0.9251], ["N", 0.9006, 0.8428, 0.4381], ["B", 0.4242, 0.9043, 0.83], ["N", 0.2026, 0.5468, 0.8638], ["O", 0.9443, 0.8505, 0.7934], ["Al", 0.7322, 0.4067, 0.7162], ["N", 0.6685, 0.0935, 0.8821], ["B", 0.2977, 0.0568, 0.9286], ["N", 0.0798, 0.9027, 0.5765], ["O", 0.0752, 0.6159, 0.5736], ["O", 0.3528, 0.4035, 0.9848], ["Al", 0.9644, 0.3092, 0.8663], ["Al", 0.3798, 0.7354, 0.7032], ["O", 0.3991, 0.126, 0.676], ["O", 0.7019, 0.5826, 0.9629], ["Al", 0.399, 0.1715, 0.5553], ["N", 0.5297, 0.9766, 0.4715], ["N", 0.1992, 0.8913, 0.6472], ["B", 0.7361, 0.7867, 0.5869], ["O", 0.8391, 0.0092, 0.5094], ["O", 0.6092, 0.3071, 0.7336], ["N", 0.0217, 0.7361, 0.6632], ["O", 0.441, 0.8113, 0.5091], ["Al", 0.3996, 0.6466, 0.5088], ["N", 0.5024, 0.9979, 0.8045], ["O", 0.487, 0.0444, 0.5562], ["O", 0.0641, 0.2105, 0.9692], ["N", 0.5199, 0.5911, 0.5449], ["B", 0.995, 0.8764, 0.8303], ["N", 0.0357, 0.9749, 0.4718], ["Al", 0.0422, 0.6185, 0.857], ["Al", 0.5782, 0.7073, 0.8556], ["Al", 0.9716, 0.384, 0.668], ["B", 0.9526, 0.0358, 0.8775], ["B", 0.9768, 0.8432, 0.4743], ["Al", 0.0105, 0.4948, 0.9373], ["O", 0.9608, 0.1287, 0.674], ["N", 0.4869, 0.558, 0.4679], ["N", 0.4822, 0.2538, 0.939], ["O", 0.3836, 0.8743, 0.9931], ["O", 0.2947, 0.4706, 0.7391], ["N", 0.9362, 0.6097, 0.9029], ["Al", 0.6334, 0.5818, 0.4986], ["B", 0.1382, 0.7008, 0.4933], ["O", 0.867, 0.3619, 0.4228], ["O", 0.5235, 0.7189, 0.6845], ["N", 0.5012, 0.5192, 0.6142], ["N", 0.2657, 0.5028, 0.5803], ["Al", 0.2807, 0.0028, 0.6853], ["O", 0.9919, 0.5242, 0.4618], ["B", 0.3193, 0.5687, 0.7667], ["N", 0.4886, 0.8568, 0.867], ["O", 0.6804, 0.8235, 0.8258], ["Al", 0.1158, 0.2108, 0.9202], ["N", 0.5359, 0.3729, 0.8755], ["O", 0.2266, 0.0179, 0.9607], ["O", 0.6853, 0.6794, 0.8991], ["B", 0.7559, 0.025, 0.9133], ["N", 0.4465, 0.5897, 0.8589], ["O", 0.1277, 0.8715, 0.7589], ["B", 0.4417, 0.3385, 0.9047], ["Al", 0.1512, 0.1136, 0.4872], ["N", 0.8295, 0.3113, 0.6836], ["Al", 0.6611, 0.6891, 0.6627], ["Al", 0.5768, 0.1678, 0.6965], ["Al", 0.8651, 0.6127, 0.7718], ["N", 0.3579, 0.3536, 0.4367], ["N", 0.2277, 0.6418, 0.5187], ["B", 0.5588, 0.6169, 0.5871], ["N", 0.2551, 0.6661, 0.6677], ["N", 0.5386, 0.743, 0.952], ["B", 0.5407, 0.4941, 0.8581], ["N", 0.6462, 0.7003, 0.6042], ["N", 0.1525, 0.0871, 0.7134], ["O", 0.691, 0.5237, 0.6781], ["B", 0.1762, 0.707, 0.9467], ["N", 0.7316, 0.0936, 0.6882], ["N", 0.6965, 0.0313, 0.9526], ["Al", 0.3407, 0.5548, 0.6322], ["O", 0.0147, 0.1521, 0.5136], ["O", 0.1726, 0.1764, 0.4394], ["O", 0.348, 0.8896, 0.7167], ["Al", 0.9487, 0.7938, 0.9107], ["O", 0.9542, 0.6743, 0.7328], ["Al", 0.8165, 0.361, 0.8047], ["Al", 0.4246, 0.433, 0.5685], ["Al", 0.6264, 0.4285, 0.6384], ["B", 0.1358, 0.9498, 0.6147], ["B", 0.7614, 0.4668, 0.5628], ["B", 0.0032, 0.6394, 0.6966], ["B", 0.826, 0.1802, 0.6824], ["Al", 0.6143, 0.9664, 0.8479], ["O", 0.3132, 0.8718, 0.8182], ["B", 0.8066, 0.9714, 0.5492], ["O", 0.3131, 0.0726, 0.7649], ["N", 0.0909, 0.3747, 0.9012], ["O", 0.7332, 0.4133, 0.5963], ["O", 0.0267, 0.7866, 0.8588], ["Al", 0.5561, 0.1031, 0.9287], ["O", 0.3196, 0.3799, 0.9], ["B", 0.041, 0.1735, 0.6381]]}, "structure_after_r2scan": {"lattice_angstrom": [[10.88, 0.0, 0.0], [0.0, 10.88, 0.0], [0.0, 0.0, 32.628]], "sites_fractional": [["Si", 0.9897, 0.959, 0.4197], ["Si", 0.2604, 0.253, 0.4093], ["Si", 0.9772, 0.4697, 0.4156], ["Si", 0.2668, 0.7683, 0.4167], ["Si", 0.4965, 0.9671, 0.4201], ["Si", 0.7742, 0.274, 0.3999], ["Si", 0.4552, 0.4762, 0.4248], ["Si", 0.7825, 0.7398, 0.4243], ["Si", 0.1247, 0.3739, 0.3734], ["Si", 0.3876, 0.1148, 0.376], ["Si", 0.1321, 0.8756, 0.3737], ["Si", 0.3671, 0.6155, 0.3775], ["Si", 0.6082, 0.3844, 0.3772], ["Si", 0.8787, 0.1041, 0.3771], ["Si", 0.6374, 0.8575, 0.3806], ["Si", 0.8786, 0.6186, 0.3745], ["Si", 0.9982, 0.2449, 0.334], ["Si", 0.254, 0.0024, 0.3329], ["Si", 0.0016, 0.7483, 0.3334], ["Si", 0.2467, 0.5006, 0.3324], ["Si", 0.5007, 0.248, 0.3336], ["Si", 0.7449, 0.9901, 0.3346], ["Si", 0.5009, 0.7438, 0.3364], ["Si", 0.7478, 0.4999, 0.3337], ["Si", 0.125, 0.125, 0.2918], ["Si", 0.375, 0.375, 0.2918], ["Si", 0.125, 0.625, 0.2918], ["Si", 0.375, 0.875, 0.2918], ["Si", 0.625, 0.125, 0.2918], ["Si", 0.875, 0.375, 0.2918], ["Si", 0.625, 0.625, 0.2918], ["Si", 0.875, 0.875, 0.2918], ["Si", 0.0, 0.0, 0.2501], ["Si", 0.25, 0.25, 0.2501], ["Si", 0.0, 0.5, 0.2501], ["Si", 0.25, 0.75, 0.2501], ["Si", 0.5, 0.0, 0.2501], ["Si", 0.75, 0.25, 0.2501], ["Si", 0.5, 0.5, 0.2501], ["Si", 0.75, 0.75, 0.2501], ["Si", 0.125, 0.375, 0.2084], ["Si", 0.375, 0.125, 0.2084], ["Si", 0.125, 0.875, 0.2084], ["Si", 0.375, 0.625, 0.2084], ["Si", 0.625, 0.375, 0.2084], ["Si", 0.875, 0.125, 0.2084], ["Si", 0.625, 0.875, 0.2084], ["Si", 0.875, 0.625, 0.2084], ["Si", 0.0, 0.25, 0.1667], ["Si", 0.25, 0.0, 0.1667], ["Si", 0.0, 0.75, 0.1667], ["Si", 0.25, 0.5, 0.1667], ["Si", 0.5, 0.25, 0.1667], ["Si", 0.75, 0.0, 0.1667], ["Si", 0.5, 0.75, 0.1667], ["Si", 0.75, 0.5, 0.1667], ["Si", 0.125, 0.125, 0.125], ["Si", 0.375, 0.375, 0.125], ["Si", 0.125, 0.625, 0.125], ["Si", 0.375, 0.875, 0.125], ["Si", 0.625, 0.125, 0.125], ["Si", 0.875, 0.375, 0.125], ["Si", 0.625, 0.625, 0.125], ["Si", 0.875, 0.875, 0.125], ["Si", 0.9927, 0.011, 0.0831], ["Si", 0.2487, 0.2521, 0.083], ["Si", 0.9973, 0.507, 0.0846], ["Si", 0.2463, 0.7511, 0.0844], ["Si", 0.4995, 0.0068, 0.0827], ["Si", 0.7401, 0.2541, 0.0809], ["Si", 0.5019, 0.4987, 0.0811], ["Si", 0.7514, 0.7497, 0.0838], ["Si", 0.1193, 0.3817, 0.0444], ["Si", 0.3785, 0.1377, 0.039], ["Si", 0.1209, 0.8821, 0.0451], ["Si", 0.3706, 0.6272, 0.0424], ["Si", 0.6247, 0.3804, 0.0332], ["Si", 0.8654, 0.1339, 0.0385], ["Si", 0.6274, 0.877, 0.0439], ["Si", 0.8814, 0.6332, 0.041], ["Si", 0.9774, 0.2868, 0.0013], ["Si", 0.2739, 0.9766, 0.0074], ["Si", 0.9862, 0.7848, 0.9999], ["Si", 0.2501, 0.4962, 0.0017], ["Si", 0.4592, 0.2901, 0.9902], ["Si", 0.7635, 0.9779, 0.9992], ["Si", 0.4856, 0.7678, 0.0044], ["Si", 0.7807, 0.499, 0.9964], ["Al", 0.0144, 0.7327, 0.5674], ["B", 0.038, 0.0288, 0.704], ["Al", 0.3349, 0.3242, 0.7762], ["N", 0.6929, 0.885, 0.7558], ["O", 0.2506, 0.1265, 0.9024], ["N", 0.7917, 0.5016, 0.5255], ["N", 0.3612, 0.2487, 0.5939], ["Al", 0.418, 0.8179, 0.9202], ["Al", 0.894, 0.5955, 0.4915], ["N", 0.8781, 0.7462, 0.6028], ["B", 0.0225, 0.8711, 0.7565], ["O", 0.4752, 0.303, 0.5266], ["O", 0.2727, 0.7439, 0.9303], ["Al", 0.2219, 0.3361, 0.61], ["B", 0.3397, 0.5397, 0.8461], ["N", 0.3084, 0.3821, 0.6586], ["B", 0.5913, 0.9595, 0.7649], ["N", 0.1062, 0.0499, 0.612], ["N", 0.8677, 0.943, 0.9007], ["O", 0.5429, 0.0507, 0.7401], ["N", 0.8226, 0.3457, 0.861], ["B", 0.7137, 0.7865, 0.7847], ["O", 0.3032, 0.151, 0.5084], ["B", 0.9129, 0.7453, 0.6453], ["N", 0.0525, 0.7594, 0.9526], ["N", 0.9907, 0.2677, 0.8079], ["Al", 0.2236, 0.4805, 0.6934], ["O", 0.8997, 0.9954, 0.5805], ["O", 0.1649, 0.5628, 0.9616], ["Al", 0.4084, 0.244, 0.6477], ["O", 0.8176, 0.4318, 0.7599], ["O", 0.7446, 0.6723, 0.7745], ["O", 0.9881, 0.1398, 0.8913], ["O", 0.8078, 0.7685, 0.6741], ["N", 0.075, 0.2722, 0.6301], ["B", 0.1717, 0.7366, 0.6579], ["O", 0.5723, 0.2657, 0.6545], ["N", 0.1962, 0.226, 0.7676], ["B", 0.4499, 0.8691, 0.4739], ["N", 0.3789, 0.863, 0.4364], ["N", 0.0131, 0.7308, 0.5048], ["Al", 0.8253, 0.514, 0.865], ["O", 0.8686, 0.8734, 0.9876], ["Al", 0.3806, 0.2786, 0.4856], ["N", 0.9626, 0.9436, 0.7251], ["N", 0.7521, 0.6571, 0.4667], ["B", 0.2164, 0.4213, 0.8878], ["Al", 0.5789, 0.9185, 0.5279], ["B", 0.1971, 0.5666, 0.5571], ["N", 0.6862, 0.2375, 0.8029], ["B", 0.4452, 0.0878, 0.7741], ["O", 0.9348, 0.5561, 0.8209], ["O", 0.1803, 0.7253, 0.455], ["B", 0.2252, 0.1073, 0.7464], ["B", 0.9627, 0.0426, 0.502], ["N", 0.0578, 0.4856, 0.6911], ["Al", 0.2933, 0.8238, 0.7649], ["Al", 0.6743, 0.2503, 0.8592], ["O", 0.3405, 0.4759, 0.8057], ["B", 0.5927, 0.2486, 0.7738], ["N", 0.7246, 0.8625, 0.556], ["O", 0.668, 0.5434, 0.8523], ["B", 0.6435, 0.68, 0.9422], ["N", 0.4618, 0.2211, 0.7814], ["O", 0.0165, 0.9801, 0.8448], ["N", 0.3506, 0.6642, 0.7573], ["B", 0.0897, 0.2463, 0.7863], ["Al", 0.7974, 0.9149, 0.7093], ["N", 0.9038, 0.4106, 0.9754], ["B", 0.0237, 0.9802, 0.5855], ["O", 0.4174, 0.9943, 0.9264], ["N", 0.9064, 0.8349, 0.4395], ["B", 0.4292, 0.885, 0.8294], ["N", 0.2133, 0.5337, 0.8635], ["O", 0.9572, 0.8377, 0.793], ["Al", 0.7452, 0.3781, 0.7142], ["N", 0.6694, 0.0784, 0.8824], ["B", 0.2992, 0.0477, 0.9292], ["N", 0.0986, 0.8733, 0.577], ["O", 0.0823, 0.5886, 0.5721], ["O", 0.3517, 0.397, 0.9849], ["Al", 0.9774, 0.2849, 0.8644], ["Al", 0.3966, 0.7076, 0.7035], ["O", 0.4151, 0.0995, 0.6744], ["O", 0.7058, 0.5883, 0.964], ["Al", 0.4132, 0.1534, 0.5533], ["N", 0.5427, 0.9638, 0.4715], ["N", 0.2144, 0.8624, 0.6475], ["B", 0.7493, 0.7655, 0.5873], ["O", 0.8479, 0.9989, 0.5114], ["O", 0.6223, 0.2791, 0.7317], ["N", 0.0363, 0.7073, 0.6628], ["O", 0.4545, 0.7979, 0.5092], ["Al", 0.4097, 0.6343, 0.5094], ["N", 0.5109, 0.9756, 0.803], ["O", 0.505, 0.0293, 0.5556], ["O", 0.0651, 0.2092, 0.9708], ["N", 0.5307, 0.5746, 0.5449], ["B", 0.0026, 0.8621, 0.8306], ["N", 0.0446, 0.9648, 0.473], ["Al", 0.0545, 0.6047, 0.8557], ["Al", 0.5923, 0.6989, 0.8605], ["Al", 0.9882, 0.3561, 0.6679], ["B", 0.9554, 0.0183, 0.8792], ["B", 0.9853, 0.8317, 0.4752], ["Al", 0.0124, 0.4804, 0.9368], ["O", 0.9753, 0.1001, 0.6714], ["N", 0.4962, 0.548, 0.4679], ["N", 0.484, 0.2431, 0.9402], ["O", 0.3774, 0.872, 0.9967], ["O", 0.3107, 0.4476, 0.7395], ["N", 0.9409, 0.5893, 0.9003], ["Al", 0.6426, 0.5684, 0.4984], ["B", 0.1479, 0.6894, 0.4942], ["O", 0.8711, 0.36, 0.423], ["O", 0.5417, 0.6885, 0.6865], ["N", 0.5141, 0.4973, 0.6137], ["N", 0.2776, 0.4821, 0.5794], ["Al", 0.2975, 0.9747, 0.6839], ["O", 0.0023, 0.5161, 0.4614], ["B", 0.3356, 0.545, 0.7674], ["N", 0.4902, 0.8446, 0.8675], ["O", 0.6878, 0.8082, 0.8272], ["Al", 0.1189, 0.1978, 0.9222], ["N", 0.5459, 0.3567, 0.8761], ["O", 0.2246, 0.0138, 0.9613], ["O", 0.6919, 0.714, 0.905], ["B", 0.7561, 0.011, 0.9141], ["N", 0.4583, 0.5754, 0.86], ["O", 0.1394, 0.8377, 0.7568], ["B", 0.4486, 0.3251, 0.9048], ["Al", 0.1584, 0.1039, 0.4872], ["N", 0.8468, 0.282, 0.6835], ["Al", 0.6764, 0.6616, 0.6624], ["Al", 0.5911, 0.1403, 0.6942], ["Al", 0.8743, 0.5843, 0.7704], ["N", 0.3622, 0.3472, 0.4369], ["N", 0.2374, 0.6282, 0.5192], ["B", 0.5705, 0.5974, 0.5871], ["N", 0.2702, 0.6386, 0.6684], ["N", 0.5304, 0.7373, 0.9551], ["B", 0.5528, 0.4821, 0.8618], ["N", 0.6589, 0.6791, 0.6046], ["N", 0.1665, 0.0594, 0.7111], ["O", 0.7079, 0.4953, 0.6762], ["B", 0.1702, 0.6998, 0.9469], ["N", 0.7463, 0.0657, 0.6867], ["N", 0.6973, 0.0216, 0.9535], ["Al", 0.3536, 0.5294, 0.6317], ["O", 0.0246, 0.1411, 0.5154], ["O", 0.1729, 0.1762, 0.4408], ["O", 0.3643, 0.8626, 0.716], ["Al", 0.9374, 0.7723, 0.9091], ["O", 0.9616, 0.6461, 0.7316], ["Al", 0.8295, 0.3219, 0.801], ["Al", 0.4377, 0.4157, 0.5667], ["Al", 0.6392, 0.4036, 0.6361], ["B", 0.1543, 0.9216, 0.6145], ["B", 0.7745, 0.4447, 0.5606], ["B", 0.0162, 0.6113, 0.6962], ["B", 0.8417, 0.1511, 0.6806], ["Al", 0.6185, 0.9508, 0.8478], ["O", 0.3184, 0.8535, 0.8171], ["B", 0.8222, 0.9509, 0.5506], ["O", 0.3257, 0.0463, 0.7626], ["N", 0.0974, 0.3601, 0.9003], ["O", 0.7455, 0.3894, 0.5938], ["O", 0.0283, 0.7703, 0.8591], ["Al", 0.5576, 0.0919, 0.9292], ["O", 0.328, 0.369, 0.8998], ["B", 0.0587, 0.1469, 0.6365]]}, "definitions": "The barrier for holes is the channel's valence edge less the insulator's, and that for electrons is the insulator's conduction edge less the channel's. By our own rule, the glass's valence edge passes over one filled level for every 20 anions, which in oxides usually puts it 0.2 to 0.7 eV under the highest, and with nitrogen can put it further. Its conduction edge passes over up to as many empty levels that are spread over fewer than ten atoms.", "run_times": ["r²SCAN and HSE06 on the channel's crystal in our DFT code (8 atoms): 26 s on 16 vCPUs (Intel Xeon).", "melt, quench and vibrations of the glass with PET-MAD, 6 runs (141 atoms): 1,379 to 2,141 s each on 4 vCPUs (Intel Xeon).", "r²SCAN relaxation of the glass in our DFT code, 6 runs (141 atoms): 123 to 477 s each on 16 vCPUs (AMD EPYC, Intel Xeon).", "levels of the glass in our DFT code, once with HSE06 and twice with dielectric-dependent PBE0, 6 runs (141 atoms): 166 to 374 s each on 16 vCPUs (AMD EPYC, Intel Xeon).", "melt and quench of the insulator on the channel with PET-MAD, 10 runs (259 atoms): 639 to 1,161 s each on 16 vCPUs (AMD EPYC, Intel Xeon).", "r²SCAN relaxation of the stack in our DFT code, 10 runs (259 atoms): 107 to 294 s each on 16 vCPUs (AMD EPYC, Intel Xeon)."]}